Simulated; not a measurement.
{"formula": "RbAuSe", "space_group": "Cmcm", "property": "point defect", "of": {"defect": "Au vacancy"}, "method": {"name": "r²SCAN+rVV10 supercell at one k-point, searched from several starting structures in PBEsol, corrected for its size, and set against HSE06's band edges", "program": "VASP 6.6.1, with our DFT code for the band edges and the permittivity, and pydefect 0.10.1 for the correction", "known_error": "This sort of defect wasn't checked systematically, but donors' levels deeper than 0.1 eV were 0.4 eV from measured ones on average, and anion vacancies' 0.6 eV, and localised holes were up to 0.8 eV too deep; formation energies were 0.5 eV off for Schottky and Frenkel pairs, nearly all in halides, and a like calculation of neutral oxygen vacancies was 0.8 eV off."}, "notes": ["Charges from +1 to −1 were calculated, in a supercell of 48 atoms whose images lie 12.6 Å apart. There, at one mean-value k-point, away from Γ, VASP relaxed eight defect structures with PBEsol, and then, with r²SCAN+rVV10, the best at each charge that the defect held. A relaxation stops, often at its first step in the second functional, once it is predicted to gain under 4 meV more in the first or 8 meV in the second, and that gain is counted. One that runs out of steps may have up to 50 meV left. The size correction (after Kumagai and Oba) uses a static permittivity of 5.3 to 9.5 by axis.", "The remaining notes are on the crystal's structure and ground state.", "The gap in r²SCAN+rVV10 is typically 20 to 30% too narrow, by our tests.", "With spin–orbit coupling a gap in r²SCAN+rVV10 is usually too narrow, so it needn't be nearer the real one than the gap without."], "caution": "Some of these results are doubtful; see the notes after them.", "structure": {"cell": {"a": 6.719, "b": 8.348, "c": 6.688}, "sites": [["Rb", "4c", 0, 0.3686, 0.25], ["Au", "4a", 0, 0, 0], ["Se", "4c", 0, 0.788, 0.25]], "relaxed_in": "r²SCAN+rVV10", "starting_structure": "a measured one from the Crystallography Open Database"}, "values": {"host_band_gap_eV": 2.66, "stable_charges": [1, 0, -1], "transition_levels": [{"charges": "+1/0", "above_valence_band_eV": null, "below_conduction_band_eV": null}, {"charges": "0/-1", "above_valence_band_eV": 0.61, "below_conduction_band_eV": 2.05}], "formation_energy_with_fermi_level_at_valence_band_top_eV": {"+1": 0.62, "0": 0.87, "-1": 1.48}, "formation_energy_with_fermi_level_in_mid_gap_eV": 0.15, "growth_for_these_energies": {"favours_the_defect": "most", "chemical_potentials_from_elements_at_0_K_eV": {"Au": -0.21}, "in_equilibrium_with": ["solid Rb₂Se₂ (structure by analogy)"]}, "opposite_growth": {"chemical_potentials_from_elements_at_0_K_eV": {"Au": 0.0}, "in_equilibrium_with": ["elemental Au"], "adds_to_formation_energy_eV": 0.21}, "unpaired_electrons": {"+1": 0, "0": 1, "-1": 0}}, "ground_state": {"method": "r²SCAN+rVV10", "program": "our DFT code", "energy_above_hull_meV_per_atom": 0, "magnetic_order": "none"}, "notes_on_the_results": {"notes": ["Aligned by the mean electrostatic potential, HSE06's valence-band top lies 0.37 eV below r²SCAN+rVV10's, and its conduction-band bottom 0.19 eV above r²SCAN+rVV10's, whose gap is 2.10 eV with the supercell's settings. These values leave out spin–orbit coupling, which narrows the ground state's gap by 0.10 eV. Unless it is said below, a deep level stays put while those edges move, so its depth changes by that edge's shift.", "The level (+1/0) isn't settled, since if the localised hole comes out too deep, it comes out too near the valence band. The crossing (+1/−1) doesn't depend on that, and lies 0.43 eV above the valence-band top. At the level (0/−1) the hole is localised on and around one Se (one with 1 Au and 5 Rb neighbours), though it is at the point of spreading. Its energy is taken from the orbital that it empties, in the distorted cell with that orbital filled, since r²SCAN would spread it out, and moves with the valence-band top from r²SCAN to HSE06. In our tests holes that spread this far over their neighbours came out 0.2 to 0.3 eV too deep in a cell of the usual size.", "At a charge of −1, its 2 nearest Se (at first 2.43 Å away) move about 0.15 Å outwards. At a charge of +1, one Se atom nearby moves 1.2 Å towards the site, and then has 1 Au at 2.42 Å, 1 Se at 2.42 Å and 1 Rb at 3.44 Å, while one other Se atom moves 1.2 Å towards the site. At a charge of 0 the defect has the localised hole. 34% of its orbital is on one Se, with 20% on one Au and 15% on another Se, up to 4.8 Å away. The first Se's bond to Au, of 2.41 Å, shortens by 0.05 Å, and its 5 bonds to Rb, of 3.39 to 3.48 Å, lengthen by between 0.04 and 0.16 Å.", "The following capture's numbers are only for information, and aren't settled, since the carrier is loosely trapped, and in GaN such a one's emission came out 0.8 eV too low. At a charge of 0 the defect can capture an electron from the conduction-band bottom, which frees 2.05 eV. The atoms then move, by 2.6 amu^½ Å in mass-weighted distance, and give 0.23 eV to phonons, so the emission peaks at 1.82 eV. Of that relaxation, 0.14 eV is the correction for the cell's size, mostly for the ions' polarisation beyond it. The motion and its forces are only those within the cell. By the forces that set off that motion, the phonons' mean energy is 20 meV, and so the Huang–Rhys factor is 11. That makes the band 0.16 eV wide at half its height in the cold, and 0.26 eV at 300 K. The two states' parabolas cross 3.7 eV up, which is the classical barrier to capture without light. Any error in HSE06's gap passes into these energies.", "These numbers aren't settled, and are only for information. Counted from the valence-band top, the runs put the level (+1/0) at 0.25 eV.", "With the Fermi level less than 1.18 eV below the conduction-band bottom its energy is below zero, so it would form until it had pushed the Fermi level back.", "The charge 0 is stable by only 0.18 eV, which is within this method's error, so it may not be stable at all. Only the nearest neighbours are listed, so longer bonds may be left out. HSE06 often makes so wide a gap too narrow, by a few tenths of an eV or, in the widest, by over 2 eV, so levels may lie further from one edge or both than is given, and one just inside the true gap may be missed. The edges' error also passes into the formation energies of charged states, and of those with a shallow or localised carrier."]}, "run_times": {"this_property": ["Our DFT code, r²SCAN single point, 2 runs (6 atoms): 6 s (60 k-points) and 6 s (192 k-points) on 4 vCPUs (AMD EPYC).", "Our DFT code, r²SCAN single point with band energies, 4 runs (6 atoms, 60 k-points): from 6 s to 8 s (both of those: bands at 16 k-points) on 4 vCPUs (AMD EPYC), summing to 29 s.", "Our DFT code, HSE06 single point with band energies (6 atoms, 64 k-points, bands at 3 k-points): 50 s on 16 vCPUs (AMD EPYC).", "Our DFT code, r²SCAN single point with band energies (6 atoms, 108 k-points, bands at 4 k-points): 8 s on 4 vCPUs (AMD EPYC).", "Our DFT code, r²SCAN DFPT Γ-point phonons, permittivity and Born charges with their ground state (6 atoms, 72 k-points, further k-points of its own for the field's response): 24 s on 16 vCPUs (AMD EPYC).", "pydefect, finite-size charge corrections, 10 runs: 2 to 3 s each on 4 vCPUs, summing to 22 s.", "Its runs, timed or not, include those on the perfect crystal, and any on an element, but not those behind its hull of competing phases."]}}